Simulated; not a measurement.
{"formula": "CuGa2O4", "space_group": "I4_1/amd", "property": "magnetic ground state among collinear orders", "method": {"name": "r²SCAN", "program": "dft", "known_error": "On insulators without a U in our tests, it told rightly whether a magnet has a net moment or is an antiferromagnet in 124 of 135, missed measured ordered moments by 0.4 μB on average, and gave an order to 9 of 22 that really have none. Its competing phases and elements may have used any of our builds. Put on one zero, their energies agreed within 0.13 meV per atom in nine of ten, but about one magnetic run in fifty ended in another state."}, "notes": ["The moments are spins alone, and a site's is that within a sphere whose radius is about 0.4 of its atom's shortest bond."], "caution": "Some of these results are doubtful; see the notes after them.", "values": {"magnetic_order": "antiferromagnetic", "kind_of_order_is_decided_in_this_method": true, "net_moment_μB_per_formula_unit": 0.0, "site_moments_μB": {"Cu": [0.69, -0.69], "O": [0.06, -0.06]}, "list_of_orders_from_another_structure_or_filling": [{"order": "the ground state's order (spins opposed in 3/4 of the Cu–Cu pairs at 3.60 Å and 5/12 at 6.90 Å)", "energy_meV_per_magnetic_atom": -9.5}, {"order": "spins opposed in 1/4 of the Cu–Cu pairs at 3.60 Å and 3/4 at 6.90 Å", "energy_meV_per_magnetic_atom": -3.3}, {"order": "parallel spins", "energy_meV_per_magnetic_atom": 0}, {"order": "spins opposed in 3/4 of the Cu–Cu pairs at 3.60 Å and 1/4 at 6.90 Å", "energy_meV_per_magnetic_atom": 4.6}, {"order": "spins opposed in all of the Cu–Cu pairs at 3.60 Å and all at 6.90 Å", "energy_meV_per_magnetic_atom": 39}]}, "structure": {"origin_choice": 2, "cell": {"a": 6.041, "c": 7.828}, "sites": [["Cu", "4a", 0, 0.75, 0.125], ["Ga", "8d", 0, 0, 0.5], ["O", "16h", 0, 0.0337, 0.2488]], "relaxed_in": "r²SCAN", "starting_structure": "a calculated one from the Alexandria database"}, "ground_state": {"method": "r²SCAN", "program": "dft", "energy_above_hull_meV_per_atom": 73}, "notes_on_the_results": {"notes": ["By their coarse meshes of k-points, the list's energies can be several meV off.", "The runs in the list of orders had another structure, spin state or filling of the orbitals than the ground state, so their energies don't measure the coupling of its spins.", "The crystal's relaxation began in space group Fd-3m with 14 atoms in the primitive cell, and didn't keep that symmetry.", "Another structure of this formula, one from the Materials Project in space group Imma, lies 38 meV per atom below the crystal.", "Spins are opposed in 3/4 of the Cu–Cu pairs at 3.60 Å. The spins form (120) layers 1.4 Å apart, two up and two down. In the usual cubic axes of the undistorted crystal, they are (310) layers.", "This is the lowest state found from 15 collinear starts. The list's distances and energies, per Cu, are from rougher runs with fewer k-points, on the structure to which parallel spins first relaxed. With the two compared states relaxed and with the full k-points, this state lies 1.8 meV per Cu below parallel spins. The list leaves out further states, from +11.9 up. In the list, the states at −3.3, 0, +4.6 and +39 are metals.", "Parallel spins gain 121 meV per Cu on leaving the crystal's symmetry, under which the electrons share a degenerate level's orbitals equally. That comes from filling some of those orbitals rather than others, together with the distortion, and mostly from the filling if the atoms hardly move. The comparison of the orders allows for it.", "Without a U, the gap in r²SCAN of a compound with moments on an open d shell can be several times too narrow."]}}